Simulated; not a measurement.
{"formula": "Li2PbMnF6", "space_group": "R3", "property": "effective masses", "method": {"name": "r²SCAN+U without spin–orbit coupling or phonons, as the bare bands' conductivity masses, averaged over each edge's carriers at 300 K", "program": "The DFT code and BoltzTraP2 26.3.1"}, "notes": ["A carrier's mass is the harmonic mean over directions.", "The distance to the next band is the least at one k-point, among the states within 0.1 eV of the edge.", "The masses are averaged over magnetic domains.", "Spin–orbit coupling on its heavy atoms can change the masses markedly.", "The moments are held in their order, which a real crystal may have lost at 300 K. Another order, even of nearly the same energy, can halve or double a heavy mass.", "These masses can depend strongly on the U, and with the same U two codes differed by a quarter in one of our tests. Real carriers in such a crystal may hop as small polarons, which are left out.", "The remaining notes are on the crystal's structure and ground state.", "In our tests on five chlorides and bromides, the gap in r²SCAN with a U was up to 1.5 eV too narrow. We have tested no fluoride, whose gap may be several eV too narrow.", "With spin–orbit coupling a gap in r²SCAN+U is usually too narrow, so it needn't be nearer the real one than the gap without.", "r²SCAN+U can choose the wrong magnetic order, or give one to a crystal that really has none."], "caution": "Some of these results are doubtful; see the notes after them.", "values": {"electron_mass_mₑ": 0.82, "electron_masses_by_direction_mₑ": {"in the ab plane": 1.1, "along c": 0.56}, "electron_density_of_states_mass_mₑ": 0.84, "effective_density_of_conduction_states_at_300_K_per_cm3": 1.9e+19, "distance_to_the_next_conduction_band_of_its_spin_eV": 0.58, "hole_mass_mₑ": 37, "hole_masses_by_direction_mₑ": {"in the ab plane": 33, "along c": 47}, "hole_density_of_states_mass_mₑ": 24, "effective_density_of_valence_states_at_300_K_per_cm3": 2.9e+21, "distance_to_the_next_valence_band_of_its_spin_eV": 0.02}, "structure": {"cell": {"a": 5.402, "c": 14.037}, "sites": [["Li", "3a", 0, 0, 0], ["Li", "3a", 0, 0, 0.4969], ["Pb", "3a", 0, 0, 0.2286], ["Mn", "3a", 0, 0, 0.7089], ["F", "9b", 0.0082, 0.3726, 0.7624], ["F", "9b", 0.0143, 0.5665, 0.2655]], "relaxed_in": "r²SCAN+U (U = 1.7 eV on Mn)", "starting_structure": "a calculated one from the Alexandria database"}, "ground_state": {"method": "r²SCAN+U", "program": "dft", "energy_above_hull_meV_per_atom": 43, "magnetic_order": "antiferromagnetic", "kind_of_order_is_decided_in_this_method": false}, "notes_on_the_results": {"notes": ["The magnetic cell is twice as large as the crystal's primitive cell. That folds the bands, so the next band can be the same one, brought from another wavevector.", "The remaining notes are on the crystal's structure and ground state.", "The magnetic order is undecided, since the lowest states are too close to rank with confidence.", "The gap depends on the order: in r²SCAN+U and on the same k-points, another state, with a net moment of 5.0 μB per formula unit, has a gap that is 0.11 eV narrower."], "on_the_method": {"known_error": "We have no test on magnets or on bands as narrow as its holes', whose masses depend strongly on the functional and the U, and whose real carriers often hop as small polarons."}}, "run_times": {"this_property": ["r²SCAN+U single point with band energies, 5 runs (20 atoms, 200 k-points, spin-polarised): from 50 s (bands at 122 k-points) to 1.8 min (bands at 271 k-points) on 16 vCPUs, summing to 6.8 min.", "BoltzTraP2, band interpolation and Boltzmann transport (20 atoms, 6 bands, 616 irreducible k-points): 15 s on 4 vCPUs (AMD EPYC).", "Together these used 1.8 vCPU-hours."]}}